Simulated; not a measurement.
{"formula": "BaGa4O7", "space_group": "C2/c", "property": "refractive index and optical absorption", "method": {"name": "r²SCAN by independent particles, moved to HSE06's gap, without excitons, local fields, phonons or spin–orbit coupling", "program": "dft", "known_error": "In our tests on 54 crystals with direct gaps over 1.2 eV, it missed the refractive index measured below the gap by 3% on average, while Abbe numbers were about a quarter too high, and absorption near the edge was often only half the measured."}, "notes": ["The remaining notes are on the crystal's structure and ground state.", "The gap in r²SCAN is typically 20 to 30% too narrow, by our tests."], "values": {"refractive_index_at_long_wavelengths": 1.73, "electronic_permittivity": 2.98, "refractive_index_at_589_nm": 1.75, "refractive_index_at_589_nm_by_polarisation": {"at 23° from a": 1.74, "along b": 1.75, "at 37° from c": 1.76}, "birefringence_at_long_wavelengths": 0.024, "birefringence_at_589_nm": 0.026, "abbe_number": 42, "onset_of_direct_absorption_at_1_per_μm_eV": 4.66, "onset_above_band_gap_eV": 0.42, "onset_of_direct_absorption_at_10_per_μm_eV": 5.45, "direct_absorption_at_589_nm_per_μm": 0, "efficiency_of_an_ideal_solar_cell_0.5_μm_thick_by_direct_absorption_percent": 0.0}, "structure": {"cell": {"a": 13.663, "b": 9.41, "c": 5.786, "beta": 104.59}, "sites": [["Ba", "4e", 0, 0.1914, 0.25], ["Ga", "8f", 0.1211, 0.4362, 0.7788], ["Ga", "8f", 0.1736, 0.0871, 0.7945], ["O", "4e", 0, 0.4774, 0.25], ["O", "8f", 0.1221, 0.0367, 0.0458], ["O", "8f", 0.1274, 0.2585, 0.6693], ["O", "8f", 0.1861, 0.4401, 0.1078]], "relaxed_in": "r²SCAN", "starting_structure": "a calculated one from the Materials Project"}, "ground_state": {"method": "r²SCAN", "program": "dft", "energy_above_hull_meV_per_atom": 23, "magnetic_order": "none"}, "notes_on_the_results": {"notes": ["Every transition is moved up by 1.16 eV, which makes the least direct gap 4.25 eV, as in HSE06. That is also its band gap.", "The transition across r²SCAN's least direct gap, at Γ, is weak: its Kane energy 2|p|²/m is 0.56 eV, as a mean over polarisations. The first transition at that point whose mean Kane energy is 1 eV or more lies 0.69 eV higher.", "Direct absorption that is under 1 per μm, but can still matter in a thick piece, begins at the least direct gap of 4.25 eV.", "Some polarisation reaches 1 per μm at 4.28 eV, and at 5.04 eV all of them do, a spread of 0.76 eV. The first polarisation lies at 7° from c and the last along b, 90° apart.", "Up to 11 eV, the mean ε₂, smoothed, has a peak of 2.7 at 10.4 eV.", "The onsets share the error of HSE06's gap. In our tests on crystals other than halides to which it gave 4 to 6 eV, HSE06 missed 14 measured band gaps by 0.4 eV on average, nearly always too narrow, and 28 edges of absorption by as much, either way.", "The remaining notes are on the crystal's structure and ground state.", "The crystal lies 23 meV per atom above another structure of this formula, one built by analogy with a form of BaFe₄O₇, in space group P6_3/m."]}, "run_times": {"this_property": ["HSE06 single point with band energies (24 atoms, 18 k-points, bands at 2 k-points): 17 s on 16 vCPUs (AMD EPYC).", "r²SCAN single point with independent-particle optics, 2 runs (24 atoms, 45 k-points): 33 s (1 k-point for the optics, 49 empty bands) and 10 min (86 empty bands) on 4 vCPUs (AMD EPYC).", "Together these used 48 vCPU-minutes."]}}